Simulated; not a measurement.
{"formula": "V2Ni2Rh", "space_group": "C2/m", "property": "orbital make-up of the electronic states", "method": {"name": "r²SCAN, with Löwdin's projections of the states", "program": "our DFT code", "known_error": "In our tests on 61 crystals, our DFT code and VASP agreed within 0.05 eV on a centre and 1 point on a share nine times in ten, but another choice of orbitals often changes a share by 10 to 60% of itself, and typically moves a centre by 0.1 eV, or by 0.3 for an early metal's d and 0.7 for a metal's p."}, "notes": ["Our DFT code projects the states on free atoms' orbitals, made orthogonal by Löwdin's method, and our own script averages over energy, so counts and shares are approximate.", "A shell's centre is the mean energy of the middle 80% of its filled states, over all its element's atoms, and its marks are the means around their 10% and 90% points. Its count includes its share of the bonds, so a formally empty shell has one too.", "Energies are from the Fermi level, and states are counted down to −12 eV, or −17 for V 3d. A shell may have gaps between its marks, so its centre is a mean and needn't be a level. Weight in a distant band can pull a mark far out, and the centre too.", "Densities of states are of both spins, and are converged to about 5%, except beside narrow peaks and in dips. Those at the Fermi level are averaged over about 0.1 eV, so beside a steep edge they take in its tail.", "The rest of the states lies in shells that aren't named, such as most elements' outer s, or in no orbital, as between the atoms. Most metals' empty p shells aren't projected on, so their neighbours' counts and shares take in part of that weight.", "The remaining notes are on the crystal's structure and ground state.", "r²SCAN can give a metal moments that are too large, or that the real one lacks, and can choose the wrong order."], "structure": {"cell": {"a": 8.125, "b": 3.619, "c": 5.789, "beta": 134.15}, "sites": [["V", "4i", 0.4171, 0, 0.2115], ["Ni", "4i", 0.195, 0, 0.5962], ["Rh", "2a", 0, 0, 0]], "relaxed_in": "r²SCAN", "starting_structure": "a calculated one from the Alexandria database"}, "values": {"filled_shells": {"V 3d": {"electrons_per_atom": 3.9, "centre_eV": -2.2, "lower_mark_eV": -4.6, "upper_mark_eV": -0.3}, "Ni 3d": {"electrons_per_atom": 8.8, "centre_eV": -2.24, "lower_mark_eV": -4.0, "upper_mark_eV": -0.9}, "Rh 4d": {"electrons_per_atom": 8.3, "centre_eV": -3.5, "lower_mark_eV": -5.0, "upper_mark_eV": -1.1}}, "states_at_the_fermi_level_per_eV_per_atom": 0.77, "mean_states_per_eV_per_atom_in_ranges_from_the_fermi_level": {"−1.5 to 0 eV": 1.25, "−0.3 to 0 eV": 0.98, "0 to 0.3 eV": 0.8, "0 to 1.5 eV": 1.16}, "shares_at_the_fermi_level_percent": {"V 3d": 50, "Ni 3d": 27, "Rh 4d": 12, "the rest": 11}, "states_at_the_fermi_level_per_eV_per_atom_of_its_element": {"V 3d": 0.96, "Ni 3d": 0.52, "Rh 4d": 0.46}}, "ground_state": {"method": "r²SCAN", "program": "our DFT code", "energy_above_hull_meV_per_atom": 86, "magnetic_order": "antiferromagnetic"}, "notes_on_the_results": {"notes": ["Within 1.5 eV of the Fermi level the density of states, per eV and atom and averaged over about 0.1 eV, is highest (2.02) at the lower end of that range. Within 1.5 eV of the Fermi level it is lowest (0.74) at +0.05 eV."]}, "run_times": {"this_property": ["Our DFT code, r²SCAN single point with density of states (10 atoms, 605 k-points, 3,200-point k-mesh for the density of states, spin-polarised): 4.8 min on 16 vCPUs (Intel Xeon)."]}}